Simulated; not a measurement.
{"title": "The residual resistivity of RuAl (CsCl type) with Al on sites of Ru, 11.8 for each 100 of all its sites, which is 24% of its Ru sites", "composition, at.%": {"Ru": 38.2, "Al": 61.8}, "the perfect crystal": "RuAl (CsCl type), Pm-3m (221)", "series": ["The residual resistivity of RuAl (CsCl type) with Al on sites of Ru", "The residual resistivity of RuAl (CsCl type) with defects, about 12 for each 100 of all the crystal's sites", "The residual resistivity of aluminides with Al on sites of the other element, about 12 for each 100 of all the crystal's sites"], "method": "The Kubo–Greenwood formula, summed by our own script on the levels and velocities of plane-wave PAW DFT in VASP 6.6.1, in r²SCAN, PBEsol and LDA, all on structures that PBEsol relaxed at 400 eV on 2×2×2 k-points. Each method has one self-consistent run on each cell, on 8 other inequivalent k-points, at 400 eV, with a Gaussian smearing of 0.1 eV and the PBE PAW datasets Al and Ru. The runs have no spin, and no moments were tried. A periodic cell conducts perfectly by itself, so each one's conductivity, as a mean over directions, was summed with an added scattering rate η of 0.1 to 0.5 eV (a Lorentzian's half width), and fitted to 1/(ρ + aη) + cη. The result is the cells' mean ρ, and the extrapolation is our own. The atoms are at rest, so it leaves out phonons, as well as grain boundaries, surfaces, spin–orbit coupling and localisation beyond the cell.", "structures found by": "Three supercells of different shapes each had 106 Ru and 106 Al sites. In each, 25 random Ru atoms were replaced by Al. Each cell was shaken and relaxed on the learned potential PET-MAD, and PBEsol then relaxed its atoms and its cell. The disorder is frozen in, and wasn't annealed. We didn't calculate whether the crystal would hold so much, or would hold it in this form, so a real film may instead have other defects, clusters or a second phase.", "our tests": "We compared about 680 of our results with about 3 defects for each 100 sites, in PBEsol, with the dilute limit by another method and program, which they needn't match exactly. In hosts with ample carriers, about 530 defects with no spin gave a median of 0.99 times that limit, with four fifths between 0.78 and 1.22 times, and all between 0.3 and 2.5. Another 70 weak scatterers, whose limit is under 5 µΩ·cm, gave 0.8 to 2.3 times, and 34 that were run with spin 0.2 to 1.9. In semimetals and other hosts with few carriers, 46 gave 0.1 to 3.3 times. That leaves out the cases that we call unresolved and ten whose guests lay in another place, and no larger amount was compared. The functionals share these errors, so their spread is no bound on them.", "lab check": "This method narrowly passed its lab check on crystals. r²SCAN (or PBEsol, for three with moments) was off by a factor of 1.32 on average, where our limit for passing is 1.35, against the measured residual resistivities of 21 crystals with 2 to 26% of vacancies or solutes. It gave 0.6 to 1.3 times the measured value, but 3.5 times for one nitride whose perfect crystal is unstable. It put in the right order all ten pairs that differ only in amount, and whose measured values differ by over 20%. None had interstitials or exchanged atoms, and none was of NiAl, TiN, Ru, Mo, Rh or Ir.", "results": {"r²SCAN": {"the residual resistivity, in µΩ·cm": 124, "the same from each cell alone, µΩ·cm": [122, 129, 121], "the same from η of 0.2 to 0.6 eV, µΩ·cm": 128, "the same for the perfect crystal, which should give zero, µΩ·cm": 0.2, "states at the Fermi level, per eV and atom": 0.31, "the perfect crystal's states there": 0.78}, "PBEsol": {"the residual resistivity, in µΩ·cm": 124, "the same from each cell alone, µΩ·cm": [122, 128, 121], "the same from η of 0.2 to 0.6 eV, µΩ·cm": 127, "the same for the perfect crystal, which should give zero, µΩ·cm": 0.2, "states at the Fermi level, per eV and atom": 0.33, "the perfect crystal's states there": 0.81}, "LDA": {"the residual resistivity, in µΩ·cm": 123, "the same from each cell alone, µΩ·cm": [121, 128, 121], "the same from η of 0.2 to 0.6 eV, µΩ·cm": 127, "the same for the perfect crystal, which should give zero, µΩ·cm": 0.2, "states at the Fermi level, per eV and atom": 0.33, "the perfect crystal's states there": 0.81}}, "the methods' range, as % of their mean": 1, "the resistivity over the number of defects for each 100 of all the sites, µΩ·cm": {"r²SCAN": 11, "PBEsol": 11, "LDA": 10}, "each element's rough share of the states at the Fermi level within the atoms' spheres, in r²SCAN, %": {"Ru": 93, "Al": 7}, "the relaxed cells, in PBEsol": {"density, g/cm³": 6.73, "the perfect crystal's density, g/cm³": 8.06, "swelling over the perfect crystal with as many sites, % by volume (unsure by 0.5 points or more)": 3.4, "the largest principal strain of any cell against the perfect crystal, at equal volumes, % (unsure by up to 2 points)": 0.7, "rms move of the atoms from their sites, Å": 0.16, "shortest and typical distance from an atom of the first element to the nearest of the second, Å": {"Ru–Ru": [2.92, 3.0], "Ru–Al": [2.42, 2.5], "Al–Al": [2.55, 2.66]}}, "the first cell": {"vectors, Å": [[-0.004, -12.052, 5.984], [3.035, -6.03, -11.978], [15.116, 3.012, 2.981]], "atoms, Å": [["Al", 4.6, -10.62, -7.6], ["Al", 4.63, -16.59, -4.51], ["Al", 4.82, -13.51, -4.5], ["Al", 3.08, -14.81, -3.11], ["Al", 4.58, -13.36, -1.5], ["Al", 3.15, -12.14, -5.94], ["Al", 4.55, -10.52, -4.36], ["Al", 4.53, -10.54, -1.49], ["Al", 4.38, -10.54, 1.4], ["Al", 4.31, -10.55, 4.42], ["Al", 3.13, -9.0, -9.06], ["Al", 4.72, -7.55, -7.55], ["Al", 4.64, -7.61, -4.42], ["Al", 4.66, -7.66, -1.4], ["Al", 4.42, -7.64, 1.42], ["Al", 4.42, -7.55, 4.42], ["Al", 4.48, -4.53, -7.67], ["Al", 3.02, -6.06, -6.1], ["Al", 4.53, -4.47, -4.33], ["Al", 2.95, -6.23, -2.85], ["Al", 4.59, -4.66, -1.46], ["Al", 4.32, -4.56, 1.4], ["Al", 7.61, -10.58, -7.62], ["Al", 4.45, -13.5, 1.45], ["Al", 2.98, -2.82, -2.82], ["Al", 4.55, -1.32, -1.4], ["Al", 4.49, -1.41, 1.49], ["Al", 7.49, -16.6, -4.42], ["Al", 7.51, -13.51, -4.5], ["Al", 7.49, -13.53, -1.5], ["Al", 7.63, -10.59, -4.5], ["Al", 7.5, -10.49, -1.39], ["Al", 7.69, -10.51, 1.39], ["Al", 6.1, -11.98, 2.95], ["Al", 7.76, -10.53, 4.46], ["Al", 7.74, -7.57, -7.69], ["Al", 6.14, -9.15, -6.02], ["Al", 7.69, -7.6, -4.38], ["Al", 7.55, -7.57, -1.48], ["Al", 7.64, -7.64, 1.4], ["Al", 7.52, -7.7, 4.38], ["Al", 5.97, -9.1, 5.95], ["Al", 10.61, -13.63, -4.44], ["Al", 7.69, -4.52, -7.66], ["Al", 6.26, -5.97, -5.98], ["Al", 7.6, -4.51, -4.31], ["Al", 7.66, -4.61, -1.54], ["Al", 7.78, -4.51, 1.44], ["Al", 6.09, -6.02, 2.82], ["Al", 10.55, -10.36, -7.58], ["Al", 5.91, -3.02, -6.04], ["Al", 7.62, -13.57, 1.53], ["Al", 7.74, -1.47, -1.48], ["Al", 6.06, -3.06, 0.0], ["Al", 7.66, -1.43, 1.45], ["Al", 10.57, -7.53, -7.55], ["Al", 10.69, -4.53, -10.45], ["Al", 10.72, -13.55, -1.5], ["Al", 10.56, -10.41, -4.54], ["Al", 9.11, -12.01, -2.9], ["Al", 10.68, -10.47, -1.42], ["Al", 10.58, -10.54, 1.5], ["Al", 10.52, -10.41, 4.38], ["Al", 10.54, -7.57, -4.52], ["Al", 10.6, -7.56, -1.49], ["Al", 10.57, -7.54, 1.51], ["Al", 10.58, -7.65, 4.36], ["Al", 13.53, -13.68, -4.46], ["Al", 10.63, -4.61, -7.57], ["Al", 10.66, -4.65, -4.36], ["Al", 10.51, -4.66, -1.58], ["Al", 10.45, -4.72, 1.55], ["Al", 10.49, -4.51, 4.45], ["Al", 9.25, -3.06, -5.92], ["Al", 10.71, -1.41, -4.38], ["Al", 10.51, -1.46, -1.62], ["Al", 10.47, -1.44, 1.5], ["Al", 13.49, -7.44, -7.51], ["Al", 10.51, 1.63, 1.61], ["Al", 13.37, -13.57, -1.47], ["Al", 11.95, -12.08, -6.04], ["Al", 13.56, -10.5, -4.46], ["Al", 13.52, -10.45, -1.44], ["Al", 13.61, -10.54, 1.49], ["Al", 13.72, -10.45, 4.42], ["Al", 13.32, -7.56, -4.55], ["Al", 13.45, -7.64, -1.37], ["Al", 13.58, -7.53, 1.49], ["Al", 13.7, -7.66, 4.4], ["Al", 13.75, -7.65, 7.54], ["Al", 13.52, -4.6, -7.53], ["Al", 13.45, -4.58, -4.53], ["Al", 13.57, -4.64, -1.43], ["Al", 13.73, -4.67, 1.46], ["Al", 13.76, -4.56, 4.45], ["Al", 12.2, -6.16, 5.88], ["Al", 16.68, -10.56, -4.46], ["Al", 13.44, -1.37, -4.47], ["Al", 13.63, -1.35, -1.4], ["Al", 11.98, -3.14, -0.04], ["Al", 13.75, -1.42, 1.46], ["Al", 12.12, -3.03, 2.91], ["Al", 13.64, -1.43, 4.43], ["Al", 12.01, 0.23, 0.03], ["Al", 13.68, 1.62, 1.6], ["Al", 16.57, -4.56, -7.58], ["Al", 16.8, -13.6, -1.45], ["Al", 15.06, -12.18, -2.88], ["Al", 16.44, -10.43, -1.53], ["Al", 16.53, -10.51, 1.5], ["Al", 1.44, -13.49, 1.38], ["Al", 15.16, -8.88, -5.88], ["Al", 16.82, -7.45, -4.41], ["Al", 16.7, -7.54, -1.45], ["Al", 1.52, -10.57, -1.54], ["Al", 1.49, -10.57, 1.47], ["Al", 1.48, -10.52, 4.52], ["Al", 16.44, -4.59, -4.48], ["Al", 14.93, -6.26, -3.02], ["Al", 16.57, -4.66, -1.53], ["Al", 1.36, -7.68, -1.42], ["Al", 1.48, -7.58, 1.46], ["Al", 4.6, -13.64, -7.57], ["Al", 15.07, -2.97, -6.08], ["Al", 16.64, -1.39, -4.6], ["Al", 15.0, -2.89, -2.9], ["Al", 1.52, -4.39, -4.42], ["Al", 1.39, -4.52, -1.39], ["Al", 1.56, -4.63, 1.39], ["Al", 1.42, -1.35, -1.36], ["Al", 4.69, -7.46, -10.54], ["Ru", 18.07, -8.99, -5.98], ["Ru", 3.06, -5.99, -11.82], ["Ru", 3.02, -14.92, -5.84], ["Ru", 3.05, -12.16, -3.12], ["Ru", 3.02, -12.12, -0.06], ["Ru", 3.0, -12.16, 2.97], ["Ru", 3.15, -8.76, -6.09], ["Ru", 3.03, -8.96, -3.04], ["Ru", 2.97, -9.08, -0.07], ["Ru", 2.97, -9.08, 2.96], ["Ru", 2.94, -6.22, -8.81], ["Ru", 2.99, -6.07, -0.17], ["Ru", 3.04, -6.05, 2.95], ["Ru", 3.13, -3.19, -6.0], ["Ru", 3.09, -2.99, -0.17], ["Ru", 3.06, 0.05, 0.01], ["Ru", 6.12, -15.04, -5.96], ["Ru", 6.02, -15.05, -2.89], ["Ru", 6.06, -11.93, -6.03], ["Ru", 6.14, -12.01, -2.99], ["Ru", 6.08, -12.12, 0.14], ["Ru", 6.04, -9.07, -9.03], ["Ru", 6.09, -9.05, -3.02], ["Ru", 6.04, -9.08, 0.08], ["Ru", 5.99, -9.21, 3.04], ["Ru", 6.05, -6.02, -8.88], ["Ru", 6.0, -6.02, -3.07], ["Ru", 6.06, -5.98, 0.13], ["Ru", 6.01, -2.93, -2.81], ["Ru", 6.05, -3.1, 2.72], ["Ru", 6.1, 0.21, -0.11], ["Ru", 9.07, -14.96, -3.01], ["Ru", 9.17, -12.12, -6.11], ["Ru", 9.09, -12.18, -0.12], ["Ru", 9.05, -12.04, 2.92], ["Ru", 8.97, -9.07, -6.08], ["Ru", 9.08, -9.18, -3.0], ["Ru", 9.11, -9.07, -0.06], ["Ru", 9.03, -9.04, 2.94], ["Ru", 9.04, -8.97, 5.98], ["Ru", 9.11, -6.02, -9.1], ["Ru", 8.95, -5.95, -6.01], ["Ru", 9.07, -6.1, -3.01], ["Ru", 9.05, -6.07, -0.01], ["Ru", 8.93, -6.06, 3.13], ["Ru", 9.11, -3.01, -3.08], ["Ru", 9.21, -3.01, -0.06], ["Ru", 9.16, -3.02, 2.95], ["Ru", 9.21, 0.06, -0.04], ["Ru", 12.05, -15.05, -2.96], ["Ru", 12.1, -12.02, -3.09], ["Ru", 12.07, -12.02, 0.0], ["Ru", 12.13, -11.99, 3.16], ["Ru", 12.12, -9.11, -6.05], ["Ru", 12.08, -9.07, -3.02], ["Ru", 12.07, -9.03, 0.07], ["Ru", 12.11, -9.04, 2.99], ["Ru", 12.09, -9.01, 6.03], ["Ru", 12.11, -6.03, -9.02], ["Ru", 12.01, -6.04, -6.0], ["Ru", 12.17, -6.06, -2.94], ["Ru", 12.06, -5.94, 0.07], ["Ru", 12.07, -5.93, 3.15], ["Ru", 12.02, -3.05, -5.92], ["Ru", 12.22, -3.01, -2.83], ["Ru", 12.11, -0.05, 2.9], ["Ru", 15.1, -14.95, -2.85], ["Ru", 15.11, -12.16, -0.14], ["Ru", 15.16, -12.16, 2.94], ["Ru", 15.13, -8.9, -3.15], ["Ru", 15.11, -9.04, -0.06], ["Ru", 15.13, -9.04, 2.91], ["Ru", 15.13, -9.05, 6.0], ["Ru", 15.08, -6.12, -5.92], ["Ru", 15.11, -6.08, -0.13], ["Ru", 15.09, -6.1, 3.0], ["Ru", 14.99, -6.04, 6.04], ["Ru", 15.21, -3.02, -0.12], ["Ru", 14.99, -3.02, 2.95], ["Ru", 15.21, 0.06, 0.01], ["Ru", 15.15, 0.03, 3.1]]}, "run_times": ["relaxations with the learned potential PET-MAD, and not DFT, 4 runs (212 atoms): 28 to 33 s each on 4 vCPUs (AMD EPYC).", "PBEsol relaxation, in VASP, 4 runs (212 atoms): 563 to 1,834 s each on 32 vCPUs (AMD EPYC).", "r²SCAN single point with optical matrix elements, in VASP, 6 runs (212 atoms): 1,254 to 2,964 s each on 32 vCPUs (AMD EPYC, Intel Xeon).", "PBEsol single point with optical matrix elements, in VASP, 6 runs (212 atoms): 965 to 2,095 s each on 32 vCPUs (AMD EPYC, Intel Xeon).", "LDA single point with optical matrix elements, in VASP, 6 runs (212 atoms): 1,346 to 1,999 s each on 32 vCPUs (AMD EPYC)."]}